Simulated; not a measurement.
{"formula": "KTi(SO4)2·H2O", "space_group": "P2_1/m", "property": "band gap and magnetic moments under pressure", "method": {"name": "r²SCAN+U (U = 1.4 eV on Ti), from cells of slightly less and more volume with the shape and atoms relaxed, at 0 K", "program": "dft", "known_error": "In our tests of r²SCAN on nine mostly stiff crystals without moments, the gap's dE/d ln V was on average 1.0 eV from the measured one and its dE/dP 7 meV per GPa, though a soft crystal's error per GPa can be many times that, and those tests say nothing of a magnet's slopes."}, "notes": ["The remaining notes are on the crystal's structure and ground state.", "r²SCAN+U can choose the wrong magnetic order, or give one to a crystal that really has none.", "A U can give moments to a compound with one d electron that really has none, as it does the metal SrVO₃, and VO₂, whose ions really pair."], "caution": "Some of these results are doubtful; see the notes after them.", "values": {"gap_slope_with_pressure_meV_per_GPa": 0.7, "gap_slope_with_log_volume_eV": -0.02, "least_direct_gap_slope_with_log_volume_eV": 0.22, "log_moment_slope_with_log_volume": 0.01, "hydrostatic_bulk_modulus_GPa": 34.5}, "structure": {"cell": {"a": 7.642, "b": 5.292, "c": 9.101, "beta": 101.56}, "sites": [["K", "2e", 0.0722, 0.25, 0.2183], ["Ti", "2e", 0.586, 0.25, 0.2342], ["H", "2e", 0.4775, 0.25, 0.5027], ["H", "2e", 0.6931, 0.25, 0.5363], ["S", "2e", 0.165, 0.25, 0.644], ["S", "2e", 0.6653, 0.25, 0.8854], ["O", "2e", 0.2496, 0.25, 0.514], ["O", "2e", 0.5625, 0.25, 0.0064], ["O", "2e", 0.5854, 0.25, 0.4593], ["O", "2e", 0.8567, 0.25, 0.9383], ["O", "2e", 0.9715, 0.25, 0.6079], ["O", "4f", 0.2267, 0.023, 0.7416], ["O", "4f", 0.3887, 0.523, 0.2116]], "relaxed_in": "r²SCAN+U (U = 1.4 eV on Ti)", "starting_structure": "a measured one from the Crystallography Open Database"}, "ground_state": {"method": "r²SCAN+U", "program": "dft", "energy_above_hull_meV_per_atom": 4, "band_gap_eV": 2.02, "magnetic_order": "ferromagnetic", "kind_of_order_is_decided_in_this_method": false}, "notes_on_the_results": {"notes": ["With 2% less and more volume (steps of 0.02 in ln V), and the shape and atoms relaxed, in the same magnetic order, the pressure changes by +0.78 and −0.60 GPa, which is a bulk modulus of 34.5 GPa. Each 1% of volume changes a by 0.51%, b by 0.05% and c by 0.44%, and the angles too.", "The r²SCAN+U gap changes by 0 meV when squeezed and by −1 meV when stretched, so dE/d ln V is −0.02 eV and dE/dP is 0.7 meV per GPa.", "The least direct gap changes by −5 meV when squeezed and by +3 meV when stretched, so its dE/d ln V is 0.22 eV and its dE/dP is −6.3 meV per GPa.", "The integral of the spin density's size, which is 0.07 μB per atom, changes by −0.03% when squeezed and by +0.02% when stretched, so d ln m/d ln V is 0.01. The net moment doesn't change.", "A slope of under 1 eV in the volume is within the method's error, so even its sign is unsure.", "The remaining notes are on the crystal's structure and ground state.", "The magnetic order is undecided, since the lowest states are too close to rank with confidence.", "The gap depends on the order: in r²SCAN+U and on the same k-points, another state, with opposed spins and no net moment, has a gap that is 0.18 eV wider."]}, "run_times": {"this_property": ["r²SCAN+U relaxation in a fixed cell, 9 runs (30 atoms, 120 k-points, spin-polarised): from 40 s (2 steps) to 1.8 min (7 steps) on 16 vCPUs (AMD EPYC), summing to 12 min.", "r²SCAN+U single point with band energies, 3 runs (30 atoms, 120 k-points, spin-polarised): from 28 s (bands at 53 k-points) to 49 s (bands at 58 k-points) on 16 vCPUs (AMD EPYC), summing to 2.1 min.", "Together these used 3.8 vCPU-hours."]}}